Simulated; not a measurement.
{"series": "Ions by the loss of F from BFClₙ, in the gas", "what_changes": "the number of Cl ligands, n", "about": "These values are gathered from the members' own records, and the series may have further members that aren't given here. A pair of members is compared in the methods that have both. The methods disagree on it if two put it in opposite orders, each by more than any stated margin, and it's otherwise too close to tell if one is within that margin. Signs are counted likewise. A percentage is null where the mean size is within the margin. Agreement between methods doesn't show that they're right.", "quantities": [{"quantity": "the threshold at 0 K of dissociative attachment, with the electron on what is lost, in eV", "methods_and_checks": ["A threshold is the least energy that an electron has to bring for the parts at rest, with no barrier or resonance calculated, and a negative one means that the step gives out energy. Single points in PySCF, in a triple-zeta basis with diffuse functions (quadruple zeta for CCSD(T)), on ωB97X-D3(BJ) structures, with a shared spin–orbit shift and, unless the value is vertical, zero-point energy. A member may never have been made. Each ion has the lowest form that any start reached. Other isomers weren't searched for, and may lie lower. Thresholds of attachment aren't checked against measurements."], "members": [{"member": "e⁻ + BF → B + F⁻", "ωB97M-V": 4.55, "PBE0-D3(BJ)": 4.45, "r²SCAN-D4": 4.44, "B2GP-PLYP-D3(BJ)": 4.36, "CCSD(T)": 4.41}, {"member": "e⁻ + BFCl → BCl + F⁻", "ωB97M-V": 1.96, "PBE0-D3(BJ)": 2.36, "r²SCAN-D4": 2.49, "B2GP-PLYP-D3(BJ)": 2.12, "CCSD(T)": 1.9}, {"member": "e⁻ + BFCl2 → BCl2 + F⁻", "ωB97M-V": 3.83, "PBE0-D3(BJ)": 3.69, "r²SCAN-D4": 3.63, "B2GP-PLYP-D3(BJ)": 3.68, "CCSD(T)": 3.75}], "agreement": {"margin": 0.05, "all methods": {"on_each_member's_sign": {"agree": 3, "disagree": 0}, "on_each_pair's_order": {"agree": 3, "disagree": 0}}, "PBE0-D3(BJ) against ωB97M-V": {"on_each_member's_sign": {"agree": 3, "disagree": 0}, "on_each_pair's_order": {"agree": 3, "disagree": 0}, "mean_difference": 0.0533, "mean_absolute_difference_as_percent_of_the_mean_size": 6.2, "mean_absolute_difference_in_changes_between_members_as_percent_of_their_mean_size": 20.8}, "r²SCAN-D4 against ωB97M-V": {"on_each_member's_sign": {"agree": 3, "disagree": 0}, "on_each_pair's_order": {"agree": 3, "disagree": 0}, "mean_difference": 0.0733, "mean_absolute_difference_as_percent_of_the_mean_size": 8.1, "mean_absolute_difference_in_changes_between_members_as_percent_of_their_mean_size": 28.2}, "B2GP-PLYP-D3(BJ) against ωB97M-V": {"on_each_member's_sign": {"agree": 3, "disagree": 0}, "on_each_pair's_order": {"agree": 3, "disagree": 0}, "mean_difference": -0.06, "mean_absolute_difference_as_percent_of_the_mean_size": 4.8, "mean_absolute_difference_in_changes_between_members_as_percent_of_their_mean_size": 13.5}, "CCSD(T) against ωB97M-V": {"on_each_member's_sign": {"agree": 3, "disagree": 0}, "on_each_pair's_order": {"agree": 3, "disagree": 0}, "mean_difference": -0.0933, "mean_absolute_difference_as_percent_of_the_mean_size": 2.7, "mean_absolute_difference_in_changes_between_members_as_percent_of_their_mean_size": 3.1}}}, {"quantity": "the threshold at 0 K of dissociative ionisation, in eV", "methods_and_checks": ["A threshold is the least energy that an electron has to bring for the parts at rest, with no barrier or resonance calculated, and a negative one means that the step gives out energy. Single points in PySCF, in a triple-zeta basis with diffuse functions (quadruple zeta for CCSD(T)), on ωB97X-D3(BJ) structures, with a shared spin–orbit shift and, unless the value is vertical, zero-point energy. A member may never have been made. Each ion has the lowest form that any start reached. Other isomers weren't searched for, and may lie lower. The check that follows covers only the members that are marked as within it. On 16 measured thresholds of dissociative ionisation (of halomethanes, three hydrides and three carbonyls), ωB97M-V is off by a mean of 0.25 eV (2.1%), which passes the limit of 3% that was set beforehand, as do its trends."], "members": [{"member": "e⁻ + BF → B⁺ + F + 2 e⁻", "ωB97M-V": 16.13, "PBE0-D3(BJ)": 16.32, "r²SCAN-D4": 16.49, "B2GP-PLYP-D3(BJ)": 16.18, "CCSD(T)": 15.99}, {"member": "e⁻ + BFCl → BCl⁺ + F + 2 e⁻", "ωB97M-V": 15.23, "PBE0-D3(BJ)": 15.29, "r²SCAN-D4": 15.32, "B2GP-PLYP-D3(BJ)": 15.21, "CCSD(T)": 15.24}, {"member": "e⁻ + BFCl2 → BCl2⁺ + F + 2 e⁻", "ωB97M-V": 14.37, "PBE0-D3(BJ)": 14.35, "r²SCAN-D4": 14.4, "B2GP-PLYP-D3(BJ)": 14.33, "CCSD(T)": 14.43}], "agreement": {"margin": 0.05, "all methods": {"on_each_member's_sign": {"agree": 3, "disagree": 0}, "on_each_pair's_order": {"agree": 3, "disagree": 0}}, "PBE0-D3(BJ) against ωB97M-V": {"on_each_member's_sign": {"agree": 3, "disagree": 0}, "on_each_pair's_order": {"agree": 3, "disagree": 0}, "mean_difference": 0.0767, "mean_absolute_difference_as_percent_of_the_mean_size": 0.6, "mean_absolute_difference_in_changes_between_members_as_percent_of_their_mean_size": 11.9}, "r²SCAN-D4 against ωB97M-V": {"on_each_member's_sign": {"agree": 3, "disagree": 0}, "on_each_pair's_order": {"agree": 3, "disagree": 0}, "mean_difference": 0.16, "mean_absolute_difference_as_percent_of_the_mean_size": 1.0, "mean_absolute_difference_in_changes_between_members_as_percent_of_their_mean_size": 18.7}, "B2GP-PLYP-D3(BJ) against ωB97M-V": {"on_each_member's_sign": {"agree": 3, "disagree": 0}, "on_each_pair's_order": {"agree": 3, "disagree": 0}, "mean_difference": -0.00333, "mean_absolute_difference_as_percent_of_the_mean_size": 0.2, "mean_absolute_difference_in_changes_between_members_as_percent_of_their_mean_size": 5.1}, "CCSD(T) against ωB97M-V": {"on_each_member's_sign": {"agree": 3, "disagree": 0}, "on_each_pair's_order": {"agree": 3, "disagree": 0}, "mean_difference": -0.0233, "mean_absolute_difference_as_percent_of_the_mean_size": 0.5, "mean_absolute_difference_in_changes_between_members_as_percent_of_their_mean_size": 11.4}}}, {"quantity": "the threshold at 0 K of dissociative attachment, with the electron on what remains, in eV", "methods_and_checks": ["A threshold is the least energy that an electron has to bring for the parts at rest, with no barrier or resonance calculated, and a negative one means that the step gives out energy. Single points in PySCF, in a triple-zeta basis with diffuse functions (quadruple zeta for CCSD(T)), on ωB97X-D3(BJ) structures, with a shared spin–orbit shift and, unless the value is vertical, zero-point energy. A member may never have been made. Each ion has the lowest form that any start reached. Other isomers weren't searched for, and may lie lower. Thresholds of attachment aren't checked against measurements."], "members": [{"member": "e⁻ + BF → B⁻ + F", "ωB97M-V": 7.56, "PBE0-D3(BJ)": 7.21, "r²SCAN-D4": 7.15, "B2GP-PLYP-D3(BJ)": 7.49, "CCSD(T)": 7.5}, {"member": "e⁻ + BFCl → BCl⁻ + F", "ωB97M-V": 5.43, "PBE0-D3(BJ)": 5.46, "r²SCAN-D4": 5.58, "B2GP-PLYP-D3(BJ)": 5.54, "CCSD(T)": 5.37}, {"member": "e⁻ + BFCl2 → BCl2⁻ + F", "ωB97M-V": 5.74, "PBE0-D3(BJ)": 5.74, "r²SCAN-D4": 5.83, "B2GP-PLYP-D3(BJ)": 5.81, "CCSD(T)": 5.66}], "agreement": {"margin": 0.05, "all methods": {"on_each_member's_sign": {"agree": 3, "disagree": 0}, "on_each_pair's_order": {"agree": 3, "disagree": 0}}, "PBE0-D3(BJ) against ωB97M-V": {"on_each_member's_sign": {"agree": 3, "disagree": 0}, "on_each_pair's_order": {"agree": 3, "disagree": 0}, "mean_difference": -0.107, "mean_absolute_difference_as_percent_of_the_mean_size": 2.0, "mean_absolute_difference_in_changes_between_members_as_percent_of_their_mean_size": 17.8}, "r²SCAN-D4 against ωB97M-V": {"on_each_member's_sign": {"agree": 3, "disagree": 0}, "on_each_pair's_order": {"agree": 3, "disagree": 0}, "mean_difference": -0.0567, "mean_absolute_difference_as_percent_of_the_mean_size": 3.5, "mean_absolute_difference_in_changes_between_members_as_percent_of_their_mean_size": 26.3}, "B2GP-PLYP-D3(BJ) against ωB97M-V": {"on_each_member's_sign": {"agree": 3, "disagree": 0}, "on_each_pair's_order": {"agree": 3, "disagree": 0}, "mean_difference": 0.0367, "mean_absolute_difference_as_percent_of_the_mean_size": 1.3, "mean_absolute_difference_in_changes_between_members_as_percent_of_their_mean_size": 8.5}, "CCSD(T) against ωB97M-V": {"on_each_member's_sign": {"agree": 3, "disagree": 0}, "on_each_pair's_order": {"agree": 3, "disagree": 0}, "mean_difference": -0.0667, "mean_absolute_difference_as_percent_of_the_mean_size": 1.1, "mean_absolute_difference_in_changes_between_members_as_percent_of_their_mean_size": 0.9}}}]}